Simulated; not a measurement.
{"formula": "NaPdAlF6", "space_group": "P-31c", "property": "magnetic ordering temperature, exchange couplings and magnons", "method": {"name": "r²SCAN fit to collinear orders' energies, with a classical Monte Carlo", "program": "The DFT code and UppASD 6.0.2", "known_error": "On insulators in our tests, it came within a quarter of the measured ordering temperature for 8 of 17, and was mostly too high."}, "notes": ["These values belong to the calculated collinear order, which may well not be the real one, and another order would have others.", "The couplings are from the energies of collinear orders, with the relaxed crystal held. 11 runs were made, in cells of up to 36 atoms. The k-meshes have 24 to 48 points.", "The model leaves out anisotropy, which can hold a collinear order against a small gain.", "The Curie–Weiss temperature is much rougher than an ordering temperature, and can have the wrong sign where couplings compete.", "A coupling's neighbours are the number of such pairs that an atom of its first site has, on average.", "With the same couplings, quantum spins S would have mean-field and Curie–Weiss temperatures (S + 1)/S times as large as these classical ones.", "The remaining notes are on the crystal's structure and ground state.", "r²SCAN can choose the wrong magnetic order, or give one to a crystal that really has none."], "caution": "Some of these results are doubtful; see the notes after them.", "structure": {"cell": {"a": 5.323, "c": 9.26}, "sites": [["Na", "2b", 0, 0, 0], ["Pd", "2c", "1/3", "2/3", 0.25], ["Al", "2d", "2/3", "1/3", 0.25], ["F", "12i", 0.0514, 0.385, 0.6394]], "relaxed_in": "r²SCAN", "starting_structure": "a calculated one from the Alexandria database"}, "values": {"curie_temperature_K": null, "mean_field_temperature_K": null, "curie_weiss_temperature_K": -0.41, "model_keeps_the_order": false, "magnon_bandwidth_meV": null, "mean_spins_with_what_they_induce_μB": {"Pd": 2.0}, "chief_couplings": [{"pair": "Pd–Pd", "distance_Å": 5.32, "neighbours": 6, "J_meV": -0.03}, {"pair": "Pd–Pd", "distance_Å": 5.56, "neighbours": 6, "J_meV": 0.01}, {"pair": "Pd–Pd", "distance_Å": 7.69, "neighbours": 6, "J_meV": 0.0}]}, "ground_state": {"method": "r²SCAN", "program": "dft", "energy_above_hull_meV_per_atom": 28, "magnetic_order": "ferromagnetic", "kind_of_order_is_decided_in_this_method": false}, "notes_on_the_results": {"notes": ["They are fitted to E = −Σ J e·e over pairs of unit vectors, so a positive J favours parallel spins. There are 4 couplings, out to 9.3 Å, which take in those of longer bonds. Of the couplings, 1 is too small to tell from none, and taken as none. The fit has no separate term for one bond within that reach, at 9.22 Å, so its coupling is either missing or taken in by others. The fit misses the energies by 0.00 meV per spin, where those energies span 0.16 meV per spin. One of the orders lies 0.09 meV per spin below the calculated order.", "All of one atom's couplings add up to: Pd −0.11 meV.", "Cooled in UppASD, the model ends in a spiral with a period of about 8.9 Å, 0.10 meV per spin below this order. In that state the Pd–Pd pairs at 5.32 Å that are parallel in this order have a mean cosine of −0.48, and the Pd–Pd pairs at 5.56 Å that are parallel in this order have a mean cosine of +0.13.", "In a classical Monte Carlo (UppASD) the cooled state orders at 0.11 K, against 0.34 K in mean field. Since that state isn't the collinear order that was calculated, neither of its temperatures is given as a value.", "The remaining notes are on the crystal's structure and ground state.", "The magnetic order is undecided, since the lowest states are too close to rank with confidence.", "Without a U, the gap in r²SCAN of a compound with moments on an open d shell can be several times too narrow."]}, "run_times": {"this_property": ["r²SCAN single point, 2 runs (18 atoms, 48 k-points, spin-polarised): 9 to 14 s each on 4 vCPUs (Intel Xeon).", "r²SCAN single point, 9 runs (36 atoms, spin-polarised): from 11 s to 24 s (both of those: 24 k-points) on 16 vCPUs (Intel Xeon), summing to 2.5 min.", "UppASD, classical Heisenberg Monte Carlo temperature scan with the model's ground state (2 spins and 18 couplings per cell, supercells of some thousands of spins): 24 s on 16 vCPUs (AMD EPYC).", "Together these used 48 vCPU-minutes."]}}